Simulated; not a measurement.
{"formula": "PuRh2", "space_group": "Fd-3m", "property": "relaxed structure and formation energy", "method": {"name": "r²SCAN", "program": "dft", "known_error": "On compounds of Pa to Cm in our tests, with or without rVV10, it missed over 50 measured formation enthalpies by 0.07 to 0.08 eV per atom and 147 volumes by 2.2% on average."}, "notes": ["A learned potential took the relaxation's first steps, and DFT finished it. No distortion of lower symmetry was looked for, except any that an order of spins or orbitals brings, so the crystal may be unstable against one.", "The values with spin–orbit coupling rest on a further run, with no atom moved and the spins started along c. All the others leave it out. With Pa to Cm we haven't tested the coupling's effect on the formation energy against measurement, and it can differ much between functionals and between programs.", "The hull is built from a list of measured and predicted phases of these elements, in the same method. Most of those were relaxed by a learned potential and then loosely by DFT, which in a few left the potential's cell as it was.", "In our tests the cohesive energies of 22 transition metals missed by 0.4 eV per atom on average, and a compound carries its elements' errors in proportion.", "In our tests the cohesive energies of Th to Cm missed by up to 1 eV per atom.", "The density takes Pu's mass number as 244.", "The states at the Fermi level are averaged over about 0.1 eV.", "The formation energy is relative to distorted δ-Pu (not its usual form, antiferromagnetic in r²SCAN, unlike the real metal) and fcc Rh.", "A partly filled 5f shell has several states in r²SCAN, and a calculation can end in one that is up to 0.1 eV per atom above the lowest, with another gap and another ranking of the magnetic orders. In our tests, r²SCAN's volumes for metals with moments on plutonium ran from 6% too small to 10% too large.", "The moments on plutonium are the spins alone, without the orbital moment, which opposes the spin and is usually as large or larger. The real moments on plutonium, and their order, may be quite different, and in many such metals they vanish. With five 5f electrons plutonium's real moment is about 1 μB at most, and with six it is zero, so a larger spin here doesn't mean a larger real moment.", "Plutonium has no stable isotope, so this crystal is radioactive.", "DFT can miss strong correlation in the 5f bands of plutonium, so the real states at the Fermi level may be quite different.", "r²SCAN can give a metal moments that are too large, or that the real one lacks, and can choose the wrong order."], "caution": "Some of these results are doubtful; see the notes after them.", "structure": {"origin_choice": 2, "cell": {"a": 7.519}, "sites": [["Pu", "8a", 0.125, 0.125, 0.125], ["Rh", "16d", 0.5, 0.5, 0.5]], "relaxed_in": "r²SCAN", "before_relaxation": {"source": "a measured one from the Crystallography Open Database", "space_group": "Fd-3m", "origin_choice": 2, "cell": {"a": 7.488}, "sites": [["Pu", "8a", 0.125, 0.125, 0.125], ["Rh", "16d", 0.5, 0.5, 0.5]]}}, "values": {"formation_energy_eV_per_atom": -0.625, "energy_above_hull_meV_per_atom": 0, "cohesive_energy_eV_per_atom": 5.33, "band_gap_eV": 0.0, "states_at_fermi_level_per_eV_per_atom": 1.13, "unenhanced_sommerfeld_coefficient_mJ_per_K2_per_mol_of_atoms": 2.65, "density_g_per_cm3": 14.06, "volume_Å3_per_atom": 17.71, "magnetic_order": "ferromagnetic", "kind_of_order_is_decided_in_this_method": false, "net_moment_μB_per_formula_unit": 4.85, "formation_energy_with_spin_orbit_eV_per_atom": -0.643, "band_gap_with_spin_orbit_eV": 0.0, "states_at_fermi_level_with_spin_orbit_per_eV_per_atom": 1.44, "dimensions_of_bonding": 3, "is_polar": false, "nearest_neighbours_Å": {"Rh–Rh": 2.66, "Pu–Rh": 3.12}, "neighbours": {"Pu": "12 Rh at 3.12 Å and 4 Pu at 3.26 Å", "Rh": "6 Rh at 2.66 Å and 6 Pu at 3.12 Å [icosahedron]"}, "lowest_mixture_of_other_formulas": [{"formula": "Pu3Rh5", "space_group": "C2/m", "share_of_atoms": 0.667, "formation_energy_eV_per_atom": -0.585, "structure_is_by_analogy": true}, {"formula": "PuRh3", "space_group": "Pm-3m", "share_of_atoms": 0.333, "formation_energy_eV_per_atom": -0.524}], "energy_above_that_mixture_meV_per_atom": -60}, "measured": ["Measured at an unlisted temperature: a = 7.488 Å (Plutonium 1965, Proc. Int. Conf. 1965 1965, 420, 1967; COD 1522320). The relaxed volume is 1.2% larger.", "Measurements find no magnetic order, down to 2 K, by magnetic susceptibility (Harvey et al., Physical Review B, 1973).", "The measured Weiss temperature is −49 K, from the magnetic susceptibility (quoted by Shorikov et al., arXiv:cond-mat/0412724, 2004).", "The measured effective moment of the f ion is 0.88 μB, from the magnetic susceptibility (quoted by Shorikov et al., arXiv:cond-mat/0412724, 2004). This ion's next multiplet lies near its lowest, and such a fit usually takes off the constant part that this gives, which the free ion's moment at room temperature includes.", "The measured Debye temperature is 190 K, from the specific heat (quoted by Shorikov et al., arXiv:cond-mat/0412724, 2004).", "The measured Sommerfeld coefficient is 145 mJ/K² per mole of formula units, at low temperatures, from the specific heat (quoted by Shorikov et al., arXiv:cond-mat/0412724, 2004).", "Measured: Sommerfeld coefficient 48.3 mJ/(K²·mol of atoms) (MgCu2 type).", "Measured: Sommerfeld coefficient 48.3 mJ/(K² mol of atoms) (at low temperatures, from the specific heat).", "Measured: band gap 0 eV (MgCu2 type, a metal, no gap).", "Measured: formation enthalpy -180 kJ/mol (298 K, Knudsen effusion mass spectrometry).", "Measured: formation enthalpy -180 kJ/mol, or -0.62 eV/atom (298 K, Knudsen effusion mass spectrometry).", "Measured: volume 17.49 Å³/atom (diffraction)."], "notes_on_the_results": {"notes": ["Another structure of this formula, one built by analogy with a form of ThRh₂, in space group P6_3/mmc, lies 97 meV per atom above the crystal.", "The relaxed crystal is itself among the listed phases, and the Materials Project or the COD lists a sample in its space group.", "The magnetic order is undecided, since an order that lay near or below parallel spins in rougher runs has no final run on this structure.", "A distortion to a lower symmetry shifts atoms by up to 0.03 Å, which is averaged out in the structure that is given.", "Spin–orbit coupling's change in the states at the Fermi level is so large that it may come from a sharp peak in the density of states, and is then unreliable."]}, "run_times": {"relaxation_and_ground_state": ["r²SCAN single point, 7 runs (spin-polarised): from 10 s (6 atoms, 432 k-points, light settings) to 53 s (12 atoms, 256 k-points, light settings) on 4 vCPUs (AMD EPYC), summing to 3.0 min.", "r²SCAN single point, 5 runs (spin-polarised): from 19 s (12 atoms, 216 k-points, light settings) to 9.8 min (24 atoms, 108 k-points, light settings) on 16 vCPUs (AMD EPYC), summing to 20 min.", "r²SCAN single point, 3 runs (24 atoms, spin-polarised): from 11 min (108 k-points, light settings) to 37 min (256 k-points) on 32 vCPUs, summing to 67 min.", "r²SCAN relaxation (6 atoms, 7×7×7 k-mesh, spin-polarised, 5 steps): 58 s on 4 vCPUs (AMD EPYC).", "r²SCAN relaxation, 2 runs (spin-polarised, 5 steps): 55 s (12 atoms, 196 k-points) and 8.2 min (24 atoms, 96 k-points) on 16 vCPUs (AMD EPYC).", "r²SCAN relaxation, 2 runs (24 atoms, spin-polarised): 64 min (96 k-points, 9 steps) and 1.9 h (256 k-points, 3 steps) on 32 vCPUs.", "r²SCAN single point, with its SCF unconverged, 2 runs (24 atoms, spin-polarised): 7.3 min (256 k-points) and 11 min (108 k-points, light settings) on 16 vCPUs (AMD EPYC).", "r²SCAN relaxation, with its SCF unconverged, 2 runs (24 atoms, spin-polarised): 6.5 min (96 k-points) and 15 min (256 k-points) on 16 vCPUs (AMD EPYC).", "r²SCAN single point with band energies (6 atoms, 800 k-points, bands at 552 k-points, spin-polarised): 86 s on 16 vCPUs (AMD EPYC).", "r²SCAN single point with density of states (6 atoms, 192 k-points, 1,536-point k-mesh for the density of states, spin-polarised): 40 s on 16 vCPUs (AMD EPYC).", "r²SCAN+SOC single point with density of states (6 atoms, 192 k-points, 1,536-point k-mesh for the density of states): 11 min on 16 vCPUs (AMD EPYC).", "Together these used 153 vCPU-hours."]}}